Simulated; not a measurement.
{"formula": "Ta4Ir5Sb5", "space_group": "I-4", "property": "piezoelectric response", "method": {"name": "r²SCAN, from the Berry phases and stresses of strained cells, the Born charges and the vibrations at Γ, at 0 K", "program": "dft", "known_error": "In our tests of r²SCAN on three crystals like wurtzite, d₃₃ was 2 to 20% from the measured one, and a soft crystal's coefficients, or those whose electrons' and atoms' parts largely cancel, can be much further off."}, "notes": ["The coefficients are the independent ones of one domain, in Voigt's notation, with x along a and y in the plane of a and b. e is for a held strain, and d for a free crystal. Both change sign in the inverted crystal.", "The values leave out spin–orbit coupling."], "caution": "The crystal's structure or ground state is in some doubt; see the notes after the results.", "values": {"largest_longitudinal_e_C_per_m2": 0.41, "largest_longitudinal_d_pC_per_N": 2.6, "largest_shear_d_pC_per_N": 4.8, "size_of_hydrostatic_d_pC_per_N": 0.0, "largest_longitudinal_g_mV_m_per_N": 13.0, "largest_thickness_coupling_k2_percent": 0.3, "largest_shear_thickness_coupling_k2_percent": 0.8, "largest_clamped_film_e31f_C_per_m2": 0.4, "largest_harvesting_figure_GPa": 0.82, "e_C_per_m2": {"e14": 0.29, "e15": -0.19, "e31": -0.21, "e36": 0.3}, "d_pC_per_N": {"d14": 3.6, "d15": -2.3, "d31": -1.3, "d36": 4.0}, "elastic_constants_GPa": {"C11": 254, "C12": 128, "C13": 136, "C33": 257, "C44": 80.7, "C66": 68.1, "C16": -10.8}}, "structure": {"cell": {"a": 9.732, "c": 6.221}, "sites": [["Ta", "8g", 0.0974, 0.1983, 0.2538], ["Ir", "2a", 0, 0, 0], ["Ir", "8g", 0.1089, 0.715, 0.4758], ["Sb", "2c", 0, 0.5, 0.25], ["Sb", "8g", 0.089, 0.2185, 0.7572]], "relaxed_in": "r²SCAN", "starting_structure": "a calculated one from the Open Quantum Materials Database"}, "ground_state": {"method": "r²SCAN", "program": "dft", "energy_above_hull_meV_per_atom": 0, "magnetic_order": "none"}, "notes_on_the_results": {"notes": ["The longitudinal e is largest in size along (x, y, z) = (0.38, 0.72, 0.58), at +0.41 C/m². Of that, +0.27 comes from the electrons with the atoms held, and +0.14 from the atoms' shifts, to which the vibration at 208 cm⁻¹ (54% Sb and 45% Ir, by kinetic energy) gives +0.18.", "A plate's most nearly longitudinal thickness vibration has a coupling k² of up to 0.3%, with the plate's normal along (x, y, z) = (0.39, 0.72, 0.57). Along it, the static permittivity with the cell held is 22.2, and the stiffness against stretching is 280 GPa. A shear thickness vibration's k² is up to 0.8%, with the normal along (x, y, z) = (−0.21, 0.68, 0.70). Its motion is along (x, y, z) = (0.95, 0.31, −0.02), with an e of 0.36 C/m² in size and a stiffness at zero field of 78.6 GPa. The static permittivity along that normal is 22.1.", "In a film that its substrate holds in the plane, the transverse coefficient e₃₁,f, which is the charge on its faces for a stretch in the plane, is up to 0.40 C/m² in size, with the film's normal along (x, y, z) = (0.34, 0.63, 0.70). With that normal, e₃₁,f is −0.40 C/m² for a stretch along (x, y, z) = (0.90, −0.45, −0.03), against −0.29 for one across that. Of the −0.40, −0.26 comes from the electrons with the atoms held, and −0.14 from the atoms' shifts, to which the vibration at 208 cm⁻¹ (54% Sb and 45% Ir, by kinetic energy) gives −0.37. The harvesting figure e₃₁,f²/ε is up to 0.82 GPa, with the normal along (x, y, z) = (0.34, 0.64, 0.69), where the film's relative permittivity is 22.2.", "In size, the largest longitudinal d is 2.6 pC/N, along (x, y, z) = (0.39, 0.72, 0.58). The largest voltage coefficient g of a plate with electrodes on its faces, which is d over the free crystal's permittivity, both along its normal, is 13.0 mV m/N, along (x, y, z) = (0.39, 0.72, 0.58). The largest shear coefficient of any cut is 4.8 pC/N in size, with the field along c, and the shear in the plane normal to the field. The crystal isn't polar, so an equal pressure on all sides gives no polarisation.", "The remaining notes are on the crystal's structure and ground state.", "Without spin–orbit coupling, a narrow gap in r²SCAN of a compound of Sb, Te, Hg or Tl can be too wide as well as too narrow."]}, "run_times": {"this_property": ["r²SCAN DFPT Γ-point phonons, permittivity and Born charges with their ground state (14 atoms, 48 k-points, further k-points of its own for the field's response): 42 s on 16 vCPUs (AMD EPYC).", "r²SCAN single point with Berry-phase polarisation (14 atoms, 6×6×6 k-mesh): 54 s on 4 vCPUs (Intel Xeon).", "r²SCAN single point with Berry-phase polarisation, 4 runs (14 atoms, 6×6×6 k-mesh): 17 to 27 s each on 16 vCPUs (AMD EPYC), summing to 93 s.", "Together these used 40 vCPU-minutes."]}}